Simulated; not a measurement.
{"formula": "SrCaCuO3", "space_group": "C2/m", "property": "dielectric response", "method": {"name": "r²SCAN finite displacements for the vibrations and the Born charges, by forces and Berry phases, and HSE06 perturbation theory for the electronic permittivity, at 0 K, in its magnetic order and averaged over that order's domains", "program": "dft", "known_error": "In our tests of this method on magnetic insulators in which HSE06 gave a value, most of them with a U, the electronic permittivity was typically 5% from the measured one (12 crystals, whose mean errors reached 10%), and the static one typically 7% (15, many measured at room temperature, whose mean errors reached 21%)."}, "notes": ["Perturbation theory here doesn't take r²SCAN with spin, so the electronic permittivity is HSE06's, on the same structure.", "The indices and the reflectance, at normal incidence, hold well below the gap and above the vibrations, and the polarisability is by Clausius and Mossotti's relation. A single permittivity is a mean over directions, and the single index and the reflectance follow from the mean electronic permittivity. The principal indices are listed lowest first, and the birefringence is their spread.", "Tensors have x along a and y in the plane of a and b, and a Born tensor is that of the atom at its site's listed position, with a row for each direction of the field. An element's sites are numbered in the structure's order.", "The listed frequencies are harmonic, at Γ and transverse, with each degenerate set given once. Stability away from Γ wasn't calculated.", "The remaining notes are on the crystal's structure and ground state.", "r²SCAN can choose the wrong magnetic order, or give one to a crystal that really has none."], "caution": "Some of these results are doubtful; see the notes after them.", "structure": {"cell": {"a": 12.828, "b": 3.841, "c": 6.774, "beta": 105.24}, "sites": [["Sr", "4i", 0.1471, 0, 0.0754], ["Ca", "4i", 0.1492, 0, 0.5721], ["Cu", "4i", 0.4987, 0, 0.7318], ["O", "4i", 0.0008, 0, 0.2675], ["O", "4i", 0.3404, 0, 0.6593], ["O", "4i", 0.3445, 0, 0.184]], "relaxed_in": "r²SCAN", "starting_structure": "a calculated one from the Alexandria database"}, "values": {"static_permittivity": 12.1, "electronic_permittivity": 4.19, "ionic_permittivity": 7.96, "refractive_index": 2.05, "principal_refractive_indices": [1.882, 2.048, 2.196], "birefringence": 0.314, "reflectance_below_the_gap": 0.118, "electronic_polarisability_Å3_per_formula_unit": 9.9, "static_permittivity_tensor": [[10.5, 0, -0.6], [0, 13.6, 0], [-0.6, 0, 12.3]], "electronic_permittivity_tensor": [[4.15, 0, 0.17], [0, 4.82, 0], [0.17, 0, 3.59]], "born_charges_e": [{"site": "Sr", "mean": 2.49, "tensor": [[2.54, 0, 0], [0, 2.3, 0], [-0.01, 0, 2.62]]}, {"site": "Ca", "mean": 2.42, "tensor": [[2.54, 0, 0.01], [0, 2.3, 0], [0.02, 0, 2.41]]}, {"site": "Cu", "mean": 1.47, "tensor": [[1.67, 0, 0.42], [0, 2.49, 0], [0.42, 0, 0.26]]}, {"site": "O1", "mean": -2.03, "tensor": [[-1.41, 0, 0.04], [0, -3.15, 0], [0.04, 0, -1.53]]}, {"site": "O2", "mean": -2.18, "tensor": [[-2.7, 0, -0.19], [0, -1.98, 0], [-0.18, 0, -1.85]]}, {"site": "O3", "mean": -2.16, "tensor": [[-2.63, 0, -0.28], [0, -1.95, 0], [-0.29, 0, -1.92]]}], "infrared_active_frequencies_cm-1": [133, 165, 168, 190, 203, 238, 273, 306, 329, 332, 359, 401, 460, 490, 599], "permittivity_that_each_adds": [0.03, 1.34, 0.23, 1.51, 0.42, 0.76, 0.12, 0.96, 0.1, 0.98, 0.05, 0.62, 0.23, 0.32, 0.31], "other_optical_frequencies_cm-1": [117, 121, 130, 145, 164, 173, 188, 207, 260, 277, 313, 317, 354, 379, 390, 492, 511, 595], "highest_polar_longitudinal_frequency_cm-1": 675}, "ground_state": {"method": "r²SCAN", "program": "dft", "energy_above_hull_meV_per_atom": 8, "magnetic_order": "antiferromagnetic"}, "notes_on_the_results": {"notes": ["Of the 7.96 that the ions add to the mean permittivity, 1.51 comes from the vibration at 190 cm⁻¹ (kinetic energy 47% Ca, 32% Cu and 13% O), 1.34 from that at 165 cm⁻¹ (44% Cu, 38% Sr and 11% O) and 0.98 from that at 332 cm⁻¹ (81% O and 18% Cu). The polar vibrations' mean frequency, weighted by what each adds and taken over inverse squares, is 229 cm⁻¹.", "The lowest optical vibration's kinetic energy is 91% Sr, and the highest one's 87% O and 13% Cu.", "Where the gap without exact exchange is narrow or closed, as it is here, HSE06's electronic permittivity can be far off.", "Whether it has a gap depends on its magnetic state, since it is a metal in at least one other that was tried.", "The structure's symmetry forbids piezoelectricity.", "For comparison, the crystal was relaxed again and calculated wholly in PBEsol, with a U of 7 eV on Cu. Its volume there is 1.3% smaller. Its gap on the k-mesh is then 1.31 eV. That gives a mean electronic permittivity of 6.47 and a static one of 15.2, with the lowest vibration at 113 cm⁻¹. That relaxation, and any run in PBEsol with phonons or Berry phases, count in this record's times, but not in its values.", "The remaining notes are on the crystal's structure and ground state.", "Without a U, the gap in r²SCAN of a compound with moments on an open d shell can be several times too narrow."]}, "run_times": {"this_property": ["r²SCAN finite-difference Γ-point phonons with their ground state (24 atoms, 80 k-points, spin-polarised): 43 min on 16 vCPUs (Intel Xeon).", "r²SCAN single point with Berry-phase polarisation, 37 runs (24 atoms, 180 k-points, spin-polarised): 67 s to 4.0 min each on 16 vCPUs, summing to 90 min.", "HSE06 single point (24 atoms, 36 k-points, spin-polarised): 2.2 min on 16 vCPUs (Intel Xeon).", "HSE06 DFPT permittivity and Born charges with their ground state (24 atoms, 36 k-points, further k-points of its own for the field's response, spin-polarised): 17 min on 32 vCPUs (Intel Xeon).", "PBEsol+U single point, 3 runs (24 atoms, spin-polarised): from 11 s (36 k-points) to 18 s (140 k-points) on 16 vCPUs (AMD EPYC), summing to 40 s.", "PBEsol+U single point, 2 runs (24 atoms, 18 k-points, spin-polarised, light settings): 12 to 13 s each on 4 vCPUs (AMD EPYC).", "PBEsol+U search for the lowest filling of the orbitals, 2 runs (24 atoms, 12 k-points, spin-polarised, light settings): 15 to 18 s each on 4 vCPUs (AMD EPYC).", "PBEsol+U relaxation (24 atoms, 36 k-points, spin-polarised, 5 steps): 16 s on 16 vCPUs (AMD EPYC).", "PBEsol+U single point with band energies, 3 runs (24 atoms, 140 k-points, spin-polarised): from 37 s (bands at 45 k-points) to 60 s (bands at 141 k-points) on 16 vCPUs (AMD EPYC), summing to 2.5 min.", "PBEsol+U DFPT Γ-point phonons, permittivity and Born charges with their ground state (24 atoms, 80 k-points, further k-points of its own for the field's response, spin-polarised): 21 min on 16 vCPUs (Intel Xeon).", "Together these used 52 vCPU-hours."]}}